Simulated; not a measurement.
{"material": "amorphous SiO₂/largely crystalline HfO₂ with an oxide layer of Ho, at 10.9×10¹⁴ cations/cm²", "family": "thinner and thicker dipole layers between amorphous silica and largely crystalline hafnia", "design": {"dopant": "Ho", "codopant": null, "share": 50, "cations": 12}, "added_cations_1e14_per_cm2": {"Ho": 10.88}, "method": "Learned potentials made this structure. NEP89 quenched the two films, and PET-MAD relaxed them, and then, with every mass set to 25 u, melted the middle of the stack at 5000 K, held it at 3200 K for 4.5 ps, cooled it to 1400 K in 9 ps and then to 100 K, and relaxed it. r²SCAN in our DFT code at 500 eV (PAW, Γ point, dipole correction) then relaxed it for up to 12 steps, towards 0.12 eV/Å. Atoms tagged 0 stayed where the potentials put them, and those tagged 2 moved as one body. The undoped stacks' and crystalline oxides' values were calculated beforehand in our DFT code, with the same PAW files. A threshold shift is the vacuum step of a blank, which is the same stack with a layer of HfO₂, less this stack's. The learned potential is poor for open 4f shells, so it melted Y in place of Ho, and only the DFT relaxation tells the two apart. There Ho is trivalent, with its 4f electrons held in the core, so their levels are left out of the gap. The blank's layer has as many cations as this one. What HSE06 adds to the blank is taken from a blank with eight. No cell was tested for whether bonds still join the silica to the hafnia.", "check_against_measurements": "At this dose the method failed its check. With La, Al and Y, mean shifts from the blank were 0.37 V off, where predicting no shift gives 0.29, though the three came out in the measured order. From the stack with no layer, which wasn't the check's zero, they were 0.20 V off. The measured values were interpolated or scaled from other doses, and the other elements and quantities are unchecked at this one. No measured shift was compared for Ho.", "limits": "There is no silicon channel, gate metal or fixed charge, and the layer was put at the interface by hand. The potentials have no explicit long-range electrostatics. PET-MAD's energies favour large dipoles more than r²SCAN's do, so it probably exaggerates differences between layers. The slab's free faces can set its gap. The melt's height is fixed by an assumed volume for each oxide, which the added thickness mostly repeats.", "note": "This is one small glass. Its step scatters from glass to glass by 0.6 to 1.2 V, depending on the layer, so only the mean of many is a prediction. A state's shares are as our DFT code divides it among the atoms, and another division would give other shares.", "caution": "Some of these results are doubtful; see the notes after them.", "zero_of_the_shifts": "The blank only adds HfO₂ to HfO₂, which should shift nothing, yet its vacuum step lies 0.41 ± 0.05 V from that of the stack with no layer, for an unknown cause. So the zero of these shifts is unsure by about that much, and those from the blank were mostly more negative than the measured ones.", "threshold_shift_of_all_cells_V": {"mean": -0.715, "standard_error": 0.075, "cells": 128, "mean_from_the_stack_with_no_layer": -0.305}, "r2SCAN": {"vacuum_step_hafnia_less_silica_eV": -1.915, "slab_gap_eV": 3.427, "highest_filled_state_shares": {"O": 0.95, "Si": 0.0, "Hf": 0.01, "Ho": 0.04}, "lowest_empty_state_shares": {"O": 0.4, "Si": 0.0, "Hf": 0.6, "Ho": 0.0}, "threshold_shift_V": 1.822, "largest_force_left_eV_per_angstrom": 0.088, "dopants": {"Ho": {"effective_coordination_number": 5.17, "oxygen_bond_angstrom": 2.252, "share_of_its_oxygens_on_Si": 0.38, "share_of_its_oxygens_on_Hf": 0.5}}, "Si_O_Si_bridges": 42, "oxygens_on_one_Si": 12, "O_O_bonds": 0}, "HSE06_on_that_structure": {"vacuum_step_hafnia_less_silica_eV": -2.063, "slab_gap_eV": 4.409}, "structure_from_the_learned_potentials": {"cell_angstrom": [10.5, 10.5, 30.0], "elements": "O O O O Si O O Si O O O Si O O Si O O Si O O O O O O O O O O Si O Si O Si O O Si O Si O O O O Si O Si O O Si O O Si Si Si O O Si O O O O O Si Si O Si Si O Si Si Si O O O O O O O O O O O Hf Hf O Hf Hf O O O O O O O O O O O O O Hf O Hf O Hf O O O Hf O O O O Hf O O O O O Hf O Hf O Hf Hf Hf Hf Hf Hf Hf Hf O O O Hf Hf O O Hf O O O Hf O Hf O O Ho Ho O Ho O O O O Ho Ho O O O Ho Ho O Ho Ho Ho O O O Ho O O O O Ho", "tags": "101111010100111100110011010010011000100010010101010101110000000101001001112111112221212111222121222222121211122211112212112111112122122222221112111111111111111111111111111111", "positions_angstrom": [[1.055, 1.989, 9.623], [8.316, 8.392, 5.267], [2.847, 2.485, 12.435], [9.671, 1.86, 14.523], [1.977, 3.917, 12.395], [9.445, 1.71, 11.325], [6.318, 6.711, 5.088], [3.139, 0.984, 11.841], [1.421, 1.264, 5.342], [4.938, 9.25, 10.137], [6.534, 1.057, 5.767], [5.37, 5.598, 5.78], [4.68, 6.858, 11.208], [4.278, 5.053, 9.404], [0.078, 1.684, 15.9], [0.72, 3.724, 11.4], [9.181, 1.003, 5.408], [1.27, 0.757, 8.639], [7.994, 9.841, 12.299], [4.034, 0.173, 12.898], [0.269, 9.429, 5.543], [5.67, 9.144, 5.575], [10.265, 9.028, 11.372], [3.398, 7.47, 8.931], [2.613, 5.385, 7.383], [0.126, 6.306, 12.305], [7.86, 4.992, 7.944], [8.038, 2.604, 7.125], [4.448, 5.225, 11.034], [3.978, 0.631, 5.543], [2.709, 4.539, 5.999], [9.23, 5.933, 10.072], [3.911, 8.025, 10.383], [3.137, 3.019, 6.296], [5.168, 0.045, 7.84], [8.206, 8.943, 8.167], [1.249, 9.839, 9.386], [0.126, 0.5, 5.926], [1.202, 4.577, 5.406], [2.591, 0.856, 7.712], [1.448, 4.342, 13.853], [9.595, 8.329, 7.588], [6.825, 8.054, 5.849], [3.017, 4.981, 11.771], [2.78, 1.459, 6.211], [6.261, 1.185, 9.977], [8.992, 4.563, 5.605], [9.184, 5.933, 11.756], [10.44, 6.802, 5.614], [4.669, 7.367, 17.212], [10.389, 5.257, 6.087], [1.28, 9.41, 10.931], [3.793, 6.082, 8.224], [2.516, 8.408, 11.166], [9.31, 3.475, 9.537], [8.598, 8.722, 11.312], [3.939, 5.173, 5.111], [8.042, 10.459, 7.601], [7.034, 8.044, 7.478], [0.086, 0.824, 7.538], [4.993, 6.322, 7.18], [9.786, 8.22, 5.973], [7.77, 4.099, 6.594], [8.167, 8.901, 9.762], [9.235, 4.966, 8.814], [5.047, 0.277, 9.503], [6.305, 4.276, 5.936], [5.329, 0.082, 6.217], [10.396, 2.694, 10.5], [7.97, 1.132, 6.49], [10.423, 5.112, 7.722], [1.599, 0.24, 11.88], [2.587, 8.206, 14.592], [4.977, 1.88, 19.229], [5.873, 7.18, 24.858], [9.979, 3.705, 21.297], [7.278, 7.356, 20.728], [9.531, 6.362, 15.35], [6.825, 0.284, 17.549], [5.027, 1.521, 15.084], [8.636, 1.928, 23.096], [1.916, 8.925, 24.484], [4.502, 0.177, 23.385], [4.776, 3.578, 21.234], [9.749, 3.678, 23.385], [5.993, 5.423, 20.754], [5.914, 5.423, 22.902], [3.716, 3.32, 17.465], [1.644, 1.374, 15.512], [5.18, 9.02, 19.176], [8.315, 7.174, 24.91], [3.063, 0.176, 24.909], [3.387, 5.427, 23.096], [9.901, 5.464, 19.209], [0.622, 7.178, 24.856], [4.772, 0.18, 21.226], [5.873, 3.676, 24.86], [0.665, 8.924, 22.899], [3.063, 3.676, 24.912], [1.915, 5.426, 24.484], [8.314, 0.176, 24.908], [7.168, 8.925, 24.485], [4.09, 10.403, 17.249], [1.916, 1.924, 24.484], [7.063, 3.59, 15.563], [0.664, 5.427, 22.898], [9.992, 2.204, 19.242], [0.678, 8.8, 20.626], [4.795, 7.202, 21.234], [3.386, 1.927, 23.096], [8.638, 8.925, 23.095], [8.635, 5.427, 23.094], [8.57, 7.081, 19.254], [7.301, 3.69, 21.15], [1.844, 6.978, 20.368], [7.376, 0.146, 20.628], [8.314, 3.678, 24.912], [5.914, 1.918, 22.902], [6.175, 9.038, 20.891], [0.663, 1.917, 22.9], [3.607, 3.448, 19.429], [7.43, 2.374, 18.946], [7.166, 1.924, 24.486], [5.959, 9.076, 16.898], [3.789, 0.133, 19.199], [0.662, 5.498, 20.799], [0.761, 2.049, 20.719], [8.644, 3.786, 19.641], [4.501, 3.677, 23.388], [6.277, 1.918, 20.777], [3.063, 7.176, 24.91], [5.914, 8.924, 22.902], [10.463, 0.186, 21.125], [9.752, 0.177, 23.383], [7.166, 5.426, 24.486], [3.386, 8.926, 23.095], [0.623, 3.678, 24.854], [4.501, 7.178, 23.385], [5.874, 0.177, 24.858], [0.622, 0.176, 24.856], [0.077, 3.271, 16.39], [3.845, 6.908, 15.458], [1.866, 3.965, 20.319], [9.752, 7.177, 23.383], [4.235, 5.038, 14.79], [6.803, 1.905, 12.938], [8.718, 0.436, 18.674], [7.312, 2.714, 11.099], [9.92, 7.188, 21.251], [2.293, 3.959, 15.88], [4.506, 5.287, 19.388], [2.166, 6.095, 16.191], [8.512, 4.617, 12.463], [9.837, 8.775, 19.128], [9.895, 0.284, 13.086], [9.047, 4.187, 14.833], [2.445, 1.587, 19.752], [7.388, 9.432, 15.321], [7.351, 5.346, 19.19], [0.821, 6.937, 14.201], [6.218, 10.414, 13.674], [5.579, 4.249, 11.645], [5.564, 3.418, 13.964], [3.685, 7.313, 19.199], [3.239, 10.35, 15.109], [3.682, 0.929, 10.29], [8.233, 7.282, 11.916], [10.38, 9.048, 14.304], [5.852, 2.178, 17.034], [2.356, 9.305, 19.604], [9.906, 0.484, 16.808], [4.981, 8.892, 15.101], [7.659, 8.012, 17.728], [9.149, 8.568, 15.969]]}, "structure_after_r2SCAN": {"cell_angstrom": [10.5, 10.5, 30.0], "elements": "O O O O Si O O Si O O O Si O O Si O O Si O O O O O O O O O O Si O Si O Si O O Si O Si O O O O Si O Si O O Si O O Si Si Si O O Si O O O O O Si Si O Si Si O Si Si Si O O O O O O O O O O O Hf Hf O Hf Hf O O O O O O O O O O O O O Hf O Hf O Hf O O O Hf O O O O Hf O O O O O Hf O Hf O Hf Hf Hf Hf Hf Hf Hf Hf O O O Hf Hf O O Hf O O O Hf O Hf O O Ho Ho O Ho O O O O Ho Ho O O O Ho Ho O Ho Ho Ho O O O Ho O O O O Ho", "tags": "101111010100111100110011010010011000100010010101010101110000000101001001112111112221212111222121222222121211122211112212112111112122122222221112111111111111111111111111111111", "positions_angstrom": [[1.141, 2.055, 9.561], [8.316, 8.392, 5.267], [2.791, 2.559, 12.262], [10.223, 2.206, 14.259], [2.022, 4.007, 12.25], [9.55, 1.695, 11.186], [6.318, 6.711, 5.088], [3.176, 1.076, 11.752], [1.421, 1.264, 5.342], [4.905, 9.251, 10.124], [6.534, 1.057, 5.767], [5.37, 5.598, 5.78], [4.76, 6.857, 11.152], [4.352, 5.031, 9.329], [0.605, 2.034, 15.642], [0.702, 3.856, 11.312], [9.181, 1.003, 5.408], [1.27, 0.757, 8.639], [8.067, 9.975, 12.184], [4.208, 0.414, 12.788], [0.269, 9.429, 5.543], [5.67, 9.144, 5.575], [10.306, 9.046, 11.356], [3.367, 7.45, 8.947], [2.613, 5.385, 7.383], [0.06, 6.326, 12.461], [7.86, 4.992, 7.944], [8.038, 2.604, 7.125], [4.563, 5.224, 10.935], [3.978, 0.631, 5.543], [2.709, 4.539, 5.999], [9.23, 5.884, 10.123], [3.915, 8.008, 10.379], [3.137, 3.019, 6.296], [5.168, 0.045, 7.84], [8.206, 8.943, 8.167], [1.281, 9.852, 9.402], [0.126, 0.5, 5.926], [1.202, 4.577, 5.406], [2.591, 0.856, 7.712], [1.615, 4.514, 13.718], [9.595, 8.329, 7.588], [6.825, 8.054, 5.849], [3.104, 5.013, 11.616], [2.78, 1.459, 6.211], [6.279, 1.107, 9.981], [8.992, 4.563, 5.605], [9.148, 6.015, 11.804], [10.44, 6.802, 5.614], [5.098, 7.708, 16.889], [10.389, 5.257, 6.087], [1.322, 9.431, 10.951], [3.793, 6.082, 8.224], [2.527, 8.378, 11.2], [9.328, 3.46, 9.478], [8.649, 8.798, 11.282], [3.939, 5.173, 5.111], [8.042, 10.459, 7.601], [7.034, 8.044, 7.478], [0.086, 0.824, 7.538], [4.993, 6.322, 7.18], [9.786, 8.22, 5.973], [7.77, 4.099, 6.594], [8.179, 8.917, 9.748], [9.235, 4.966, 8.814], [5.032, 0.258, 9.478], [6.305, 4.276, 5.936], [5.329, 0.082, 6.217], [10.473, 2.738, 10.425], [7.97, 1.132, 6.49], [10.423, 5.112, 7.722], [1.687, 0.267, 11.853], [2.964, 8.509, 14.446], [5.537, 2.266, 18.874], [6.48, 7.577, 24.467], [10.547, 4.099, 20.905], [7.853, 7.724, 20.349], [10.05, 6.784, 15.377], [7.346, 0.632, 17.262], [5.556, 1.977, 14.801], [9.242, 2.326, 22.705], [2.522, 9.322, 24.094], [5.109, 0.574, 22.994], [5.369, 3.962, 20.859], [10.356, 4.076, 22.994], [6.581, 5.81, 20.365], [6.521, 5.82, 22.511], [4.306, 3.708, 17.131], [2.192, 1.757, 15.337], [5.718, 9.388, 18.817], [8.922, 7.572, 24.52], [3.67, 0.573, 24.518], [3.993, 5.824, 22.706], [10.472, 5.835, 18.818], [1.229, 7.575, 24.466], [5.356, 0.555, 20.849], [6.48, 4.073, 24.469], [1.272, 9.322, 22.508], [3.67, 4.073, 24.521], [2.522, 5.823, 24.093], [8.921, 0.573, 24.518], [7.774, 9.322, 24.095], [4.601, 10.766, 16.929], [2.522, 2.321, 24.094], [7.729, 3.9, 15.446], [1.27, 5.824, 22.507], [10.546, 2.56, 18.876], [1.203, 9.192, 20.206], [5.375, 7.605, 20.86], [3.993, 2.325, 22.705], [9.244, 9.323, 22.704], [9.242, 5.824, 22.704], [9.115, 7.43, 18.857], [7.893, 4.085, 20.766], [2.38, 7.376, 19.958], [7.951, 0.525, 20.268], [8.921, 4.075, 24.521], [6.52, 2.315, 22.512], [6.76, 9.416, 20.503], [1.27, 2.314, 22.51], [4.176, 3.838, 19.075], [7.992, 2.732, 18.603], [7.773, 2.322, 24.096], [6.436, 9.447, 16.586], [4.343, 0.519, 18.874], [1.224, 5.887, 20.4], [1.324, 2.444, 20.332], [9.223, 4.158, 19.24], [5.107, 4.074, 22.998], [6.858, 2.313, 20.394], [3.67, 7.573, 24.519], [6.521, 9.321, 22.511], [11.011, 0.569, 20.742], [10.359, 0.574, 22.992], [7.773, 5.823, 24.096], [3.993, 9.323, 22.704], [1.23, 4.075, 24.463], [5.108, 7.575, 22.995], [6.48, 0.574, 24.467], [1.229, 0.574, 24.466], [0.586, 3.585, 16.203], [4.299, 7.184, 15.154], [2.429, 4.353, 19.954], [10.359, 7.574, 22.992], [4.771, 5.319, 14.451], [7.268, 2.111, 12.736], [9.24, 0.831, 18.345], [7.398, 2.678, 10.793], [10.479, 7.578, 20.856], [2.928, 4.155, 15.492], [5.073, 5.686, 19.048], [2.651, 6.279, 15.799], [8.429, 4.787, 12.604], [10.364, 9.147, 18.688], [9.884, 0.479, 13.031], [9.685, 4.573, 14.699], [3.016, 1.983, 19.407], [7.879, 9.853, 15.016], [7.912, 5.711, 18.795], [1.184, 7.232, 14.067], [6.435, 10.766, 13.476], [5.751, 4.268, 11.452], [6.392, 3.881, 13.728], [4.244, 7.701, 18.893], [3.57, 10.578, 14.926], [3.691, 0.97, 10.201], [8.23, 7.377, 11.894], [10.78, 9.302, 14.095], [6.407, 2.547, 16.705], [2.9, 9.702, 19.25], [10.424, 0.789, 16.492], [5.406, 9.231, 14.821], [8.079, 8.358, 17.424], [9.626, 8.986, 15.82]]}, "notes_on_the_results": {"known_limit": "Where our DFT code holds a lanthanide's 4f shell in the core, it uses pslibrary's PAW files with an added f projector. That projector was set by agreement with VASP, so a repeat in VASP isn't wholly independent. "}, "run_times": ["melt and quench of 2 cells with the learned potential PET-MAD, 64 runs (174 atoms): 2,765 to 5,926 s each on 4 vCPUs (AMD EPYC, Intel Xeon).", "r²SCAN relaxation in our DFT code, 128 runs (174 atoms): 174 to 1,104 s each on 16 vCPUs (AMD EPYC, Intel Xeon).", "HSE06 single point in our DFT code, 4 runs (174 atoms): 585 to 1,023 s each on 16 vCPUs (AMD EPYC, Intel Xeon)."]}